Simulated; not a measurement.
{"step": "Ta((CH3)3CN)(N(CH3)2)N* + H* → Ta((CH3)3CN)N* + HN(CH3)2*", "face": "ε-TaN(10-11)", "about": "Part of a network of reactions for the thermal atomic layer deposition of TaN on itself. The slab was cut from the crystal at rev-vdW-DF2's lattice (a = 5.210, c = 2.913 Å), and is 9.2 Å thick, with its lowest 58% of atoms held and N outermost. In rev-vdW-DF2 it had the lowest surface energy of 12 endings with the film's own formula, of 4 low-index faces that aren't polar, each in its smallest cell. In rev-vdW-DF2's tests of this slab with Cl, CO and an adatom, a finer k-mesh than the energies' moved an energy of adsorption by up to 0.02 eV (0.7%), a wider cell (where the site was the same) by 0.006 eV (0.3%), and more held layers by 0.03 eV (1.1%), where the percentages are of those energies' mean size. Vibrations are taken on a rigid slab, so by the reduced mass the stretch of a bond to one of its N, other than H's, can be a quarter or more too low. The film is taken to be this form of the crystal, though it may grow in another, or be amorphous.", "method": "Plane-wave PAW DFT in our DFT code. rev-vdW-DF2 made the structures and vibrations, from starts that learned potentials proposed, and r²SCAN+rVV10, optB88-vdW and RPBE are single points on those structures. optB88-vdW is close kin to rev-vdW-DF2, so their agreement shows little, and RPBE has no dispersion, so it binds large fragments too weakly. A star marks what is adsorbed. Each fragment is alone in its cell on a clean face, where a film that grows is crowded and rough. Energies are electronic, with no zero-point energy unless they say so. The slab is Ta84N84, with its lowest 98 atoms held, in a cell of 1.96 nm² by 27.5 Å, with a dipole correction. Its k-mesh is 2×2 shifted for structures and 2×2 shifted for energies, which are extrapolated from a Gaussian smearing of 0.2 eV. Each energy had a search for lower electronic states. rev-vdW-DF2's also tested for a magnet, and the other methods have spin only where it found one. Wavenumbers are with the slab held still, so by the reduced mass the stretch of a bond to one of its atoms is too low, by up to about half where that atom is much the lighter. Reactants and products are each at their lowest found, and apart, from runs that aren't among those timed here. Atoms count as bonded within 1.22 times the sum of their covalent radii plus 0.1 Å, and hollows of different stacking aren't told apart.", "search": "The learned potential PET-MAD began 18 scans and 40 guesses with the bonds half made, and refined the lowest, which it also tried at 24 other places. Another learned potential climbed from 32 copies of the lowest tops. DFT tried 2 of the lowest paths, and a lower one may exist. Moves between sites and conformers are taken to be faster than the step. One calculator jumped between all these structures, which is the likely cause of any warning on its trajectory's energy.", "known_errors": ["Against 15 barriers of small molecules on Ru, Rh, Ir and NiAl, derived from measurements (three are those of functionals that match molecular beams, one of them RPBE), the mean absolute error was 0.41 eV (46% of the mean size) in rev-vdW-DF2, 0.50 (55%) in r²SCAN+rVV10, 0.35 (39%) in optB88-vdW and 0.16 (18%) in RPBE. On average rev-vdW-DF2 put the 7 from the gas 0.56 eV (77%) too low, the 5 splittings on the surface 0.29 eV (31%) too low and the 3 recombinations 0.28 eV (22%) too high. In rev-vdW-DF2, 29 differences between them of over 0.2 eV (0.87 on average) were 58% off, and 86% had the right sign. So rev-vdW-DF2 missed our pass mark (0.2 eV and 25%, with differences under 50% off and 85% right in sign). RPBE met it. Trends between faces are barely tested. No measured case had a halogen, a precursor or a large ligand, or was on Mo or a silicide.", "In all 26 whole reactions that were checked against tabulated enthalpies (of metal halides, carbonyls and RuO₄), all four methods put the way from the gaseous precursor to the film too far uphill, by a mean 1.6 to 1.9 eV a molecule (47% to 57% of the mean size). Their spread doesn't show this error, and how it's shared among the steps is unknown.", "A random 162 steps were searched again on PET-MAD alone, about three times as hard and from another seed. In rev-vdW-DF2 its top was over 0.1 eV lower (about 14% of a typical barrier) in 24, and that much higher in 11. Only 10 of the lower ones were converged saddles that lead to the products, and those were at most 0.5 eV lower.", "As a test of the program alone, VASP made r²SCAN+rVV10 single points on the same structures for 1099 steps of smaller fragments without spin. Its barriers differed from our DFT code's by a mean 0.004 eV (0.6% of their mean size), and by at most 0.03."], "outcome": "The top is a saddle that was converged on DFT's forces, with a negative curvature along its mode. DFT relaxations from its two sides gave the structures before and after it. Those could stop at 0.05 eV/Å, so either may be a shelf and no true minimum. It's the highest point of a path of several stages, not all of which DFT followed.", "top_above_the_reactants_eV": {"rev-vdW-DF2": 2.37, "r²SCAN+rVV10": 2.59, "optB88-vdW": 2.37, "RPBE": 1.87, "range": "0.72 eV, 31% of their mean size (0.22 eV without RPBE)"}, "reaction_energy_eV": {"rev-vdW-DF2": 0.96, "r²SCAN+rVV10": 1.12, "optB88-vdW": 0.99, "RPBE": 0.75, "range": "0.37 eV, 39% of their mean size (0.16 eV without RPBE)", "signs": "agree"}, "rates": {"about": "By transition-state theory, at kT/h over the highest in free energy of the top and the two sides, with no tunnelling, diffusion or count of equivalent paths. Where two fragments meet, a constant is per site, and is to be multiplied by both coverages. The adsorbate's atoms vibrate harmonically on a rigid slab, with imaginary modes and those under 50 cm⁻¹ raised to that, which understates the entropy of what is loosely bound.", "°C": [200, 300, 400], "forward": {"rev-vdW-DF2_zero_point_change_to_the_top_eV": 0.11, "rev-vdW-DF2_prefactor_over_the_top_at_300_°C_per_s": "6.1e+13", "log10_rate_constant_per_s": {"rev-vdW-DF2": [-12.7, -8.0, -4.7], "r²SCAN+rVV10": [-15.0, -10.0, -6.4], "optB88-vdW": [-12.7, -8.0, -4.8], "RPBE": [-7.4, -3.6, -1.0], "range": [7.6, 6.4, 5.4], "range_without_RPBE": [2.3, 2.0, 1.7]}}, "backward": {"rev-vdW-DF2_zero_point_change_to_the_top_eV": -0.05, "rev-vdW-DF2_prefactor_over_the_top_at_300_°C_per_s": "3.5e+13", "log10_rate_constant_per_s": {"rev-vdW-DF2": [-0.9, 1.7, 3.5], "r²SCAN+rVV10": [-1.6, 1.1, 3.0], "optB88-vdW": [-0.7, 1.8, 3.6], "RPBE": [2.1, 4.2, 5.6], "range": [3.7, 3.1, 2.6], "range_without_RPBE": [0.9, 0.7, 0.6]}}}, "in_rev-vdW-DF2": {"apart": {"Ta((CH3)3CN)(N(CH3)2)N*": "Ta to 2 N and 4 Ta; C to 1 Ta; H to 1 Ta; N to 2 Ta (×2)", "H*": "H to 2 Ta", "Ta((CH3)3CN)N*": "Ta to 2 N and 4 Ta; N to 1 Ta; N to 2 Ta", "HN(CH3)2*": "N to 1 Ta"}, "along_the_path": {"before": {"eV_against_the_top_on_the_structures_mesh": -0.91, "parting_Ta1–N20_Å": 2.33, "forming_N20–H26_Å": 1.03, "bonded": "Ta to 2 N and 4 Ta; N to 1 Ta; N to 2 Ta"}, "top": {"eV_against_the_top_on_the_structures_mesh": 0.0, "parting_Ta1–N20_Å": 3.43, "forming_N20–H26_Å": 1.03, "bonded": "Ta to 2 N and 4 Ta; N to 1 Ta; N to 2 Ta"}, "after": {"eV_against_the_top_on_the_structures_mesh": -1.37, "parting_Ta1–N20_Å": 4.38, "forming_N20–H26_Å": 1.03, "bonded": "Ta to 2 N and 4 Ta; N to 1 Ta (×2); N to 2 Ta"}}, "at_the_top": {"bonds_to_the_slab_Å": {"Ta1–N(s)": [2.0, 2.08], "Ta1–Ta(s)": [2.68, 3.09, 3.31, 3.35], "N15–Ta(s)": [2.03], "N25–Ta(s)": [2.05, 2.16]}, "own_bonds_Å": {"Ta1–C2": 2.71, "C2–C6": 1.54, "C6–C7": 1.53, "C6–C11": 1.53, "Ta1–N15": 2.04, "C6–N15": 1.47, "C16–N20": 1.47, "N20–C21": 1.47, "Ta1–N25": 2.01}, "bader_charge_e": -0.45, "bader_charges_e": {"Ta1": 2.03, "C2": -0.07, "C6": 0.38, "C7": 0.01, "C11": 0.03, "N15": -1.34, "C16": 0.33, "N20": -0.98, "C21": 0.32, "N25": -1.46}, "work_function_eV": {"clean": 4.27, "with_it": 3.48}, "d_band_centre_of_the_bonded_atoms_when_clean_eV": 0.92, "largest_move_of_a_slab_atom_Å": 0.23, "wavenumbers_cm-1": "175i 35 38 45 60 76 80 92 111 117 142 156 191 227 230 244 257 266 290 312 322 341 384 385 461 476 495 618 677 755 818 878 885 924 926 978 994 996 1005 1060 1122 1160 1167 1192 1194 1229 1310 1343 1366 1388 1410 1415 1416 1421 1429 1430 1438 1441 1453 1456 1460 1460 2787 2842 2876 2878 2926 2934 2960 2966 2989 2994 3003 3004 3016 3018 3024 3281", "structure_Å": "Ta1 0.00 0.00 1.01; C2 0.05 1.06 3.50; H3 0.35 -0.02 3.49; H4 -0.18 1.29 4.55; H5 -0.91 1.21 2.95; C6 1.17 1.93 2.89; C7 0.77 3.41 2.95; H8 -0.18 3.57 2.42; H9 1.53 4.03 2.46; H10 0.65 3.74 4.00; C11 2.49 1.71 3.65; H12 2.40 2.02 4.70; H13 3.28 2.30 3.18; H14 2.78 0.65 3.61; N15 1.33 1.47 1.51; C16 0.13 -3.46 3.46; H17 0.61 -2.66 4.05; H18 0.91 -3.93 2.83; H19 -0.25 -4.22 4.17; N20 -0.91 -2.89 2.61; C21 -2.03 -2.33 3.38; H22 -1.66 -1.51 4.01; H23 -2.78 -1.92 2.69; H24 -2.51 -3.08 4.04; N25 -1.94 -0.26 0.56; H26 -1.31 -3.64 2.03; Ta(s) -1.03 -0.91 -1.29; Ta(s) -1.45 2.36 -0.88; Ta(s) 2.30 -1.40 -0.92; N(s) 0.04 0.92 -0.86; Ta(s) 1.93 1.99 -0.35; N(s) 0.53 -1.68 0.05; Ta(s) -3.65 0.19 -0.48"}}, "notes": ["Whatever has over nine atoms other than H is in a wider cell than the rest. Each energy is taken against its own cell's clean slab."], "run_times": ["a search for a fragment's poses with the learned potential PET-MAD (193 atoms): 1,782 s on 16 vCPUs (Intel Xeon).", "a search for a step's saddles with the learned potential PET-MAD (194 atoms): 3,502 s on 16 vCPUs (AMD EPYC).", "rev-vdW-DF2 search for a saddle and its ends in our DFT code, with the learned potential PET-MAD choosing the steps (194 atoms): 9,030 s on 16 vCPUs (AMD EPYC).", "rev-vdW-DF2 relaxation of a slab in our DFT code (168 atoms): 202 s on 16 vCPUs (Intel Xeon).", "a run of our DFT code that needed more memory, 2 runs (168 to 194 atoms): 312 to 378 s each on 16 vCPUs (AMD EPYC).", "rev-vdW-DF2 single point on a slab in our DFT code, with a search for lower electronic states, 2 runs (168 to 194 atoms): 890 to 1,198 s each on 32 vCPUs (AMD EPYC).", "r²SCAN+rVV10 single point on a slab in our DFT code, with a search for lower electronic states, 2 runs (168 to 194 atoms): 699 to 1,000 s each on 16 vCPUs (AMD EPYC, Intel Xeon).", "optB88-vdW single point on a slab in our DFT code, with a search for lower electronic states, 2 runs (168 to 194 atoms): 253 to 496 s each on 16 vCPUs (AMD EPYC, Intel Xeon).", "RPBE single point on a slab in our DFT code, with a search for lower electronic states, 2 runs (168 to 194 atoms): 425 to 431 s each on 16 vCPUs (Intel Xeon).", "rev-vdW-DF2 single point on a slab in our DFT code, with a search for lower electronic states (168 atoms): 192 s on 16 vCPUs (AMD EPYC).", "searches for saddles and their ends with a learned potential, and not DFT (194 atoms): 38 s on one shared H100.", "rev-vdW-DF2 force constants of an adsorbate by finite differences in our DFT code, 5 runs (194 atoms): 3,114 to 5,028 s each on 16 vCPUs (AMD EPYC, Intel Xeon)."]}